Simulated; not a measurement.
{"material": "amorphous Sn₀.₇Al₀.₃O₁.₈₅ on Si", "family": "amorphous insulators on silicon, germanium and other cubic channels", "design": {"channel": "Si", "host": "Sn", "guest": "Al", "share": 0.3, "nitrogen": 0}, "what": "one periodic stack of amorphous Sn₀.₇Al₀.₃O₁.₈₅ and Si(001), with two interfaces", "formula": "Al14Sn32O101Si88", "method": "A stack is periodic, with two abrupt interfaces on Si(001), and has no native oxide, interlayer, hydrogen or fixed charge. The insulator has just enough extra anions to take the electrons of the faces' cut bonds. The insulator was melted and quenched between the faces by the learned potential PET-MAD, with every mass set to 25 u, under restraints that keep the channel whole, its back bonds free of anions, the anions apart and the film unpolarised. Then r²SCAN relaxed it for up to about eight steps at one k-point, with the channel's inner planes held, and lined up the two sides by the potentials at their atoms. The insulator's edges are medians over 6 cells of the glass alone, which PET-MAD quenched and r²SCAN relaxed. They are from PBE0 with 1/ε∞ of exact exchange, in one snapshot of PET-MAD's zero-point and 300 K vibrations. The channel's edges are HSE06's at r²SCAN's lattice, with the valence edge raised as spin–orbit coupling raises r²SCAN's. The code is our DFT code, but for the channel's lattice and spin–orbit shift and the glass's ε∞, which are VASP's.", "check_against_measurements": {"summary": "This method failed its check, against internal photoemission from one group on 12 channels and photoemission from seven groups on silicon. Between channels, a change in the insulator's conduction edge over the channel's valence edge was 0.68 eV off (root mean square), where 0.5 was allowed and predicting no change gives 0.70. A change of insulator was 0.69 eV off for electrons, against 0.64, and 0.87 for holes, against 0.92. Without silica, both were about twice as far off as predicting no change. Against internal photoemission, the conduction edges of insulators other than silica lay 0.5 eV too low on silicon, on average, and 0.5 eV too high on germanium. Barriers for holes were 0.7 eV too high on average, and Al₂O₃'s and HfO₂'s on silicon 0.9 to 2.3 eV too high. Nine of the alloy channels weren't compared, SiGe among them. The channel's gap, which the barrier for electrons subtracts, is unchecked, as are the density, the permittivity and the bonds.", "properties": {}}, "caveats": ["The potential feels no long-range field, and it sets where the ions near the interface end up, and so the interface's dipole. Melting eight pairs again in r²SCAN moved their mean barriers by up to 0.7 eV, and the standard errors leave that out.", "A stack has a gap if r²SCAN gives it over 0.3 eV at its one k-point. The others are averaged in, and the mean is unsound if they are the majority.", "By our own rule, a cell is partly crystallised if its cations' strongest Bragg peak is over half a perfect crystal's. Glassy ones have 0.15 to 0.4 of it, and some lie between.", "The hybrid's gaps of these glasses can miss those of real films by about 2 eV either way. Silica's is 9.9 eV against a measured 8.9 (Afanas'ev and Stesmans, 2000)."], "this_stack": {"electron_barrier_ev": null, "hole_barrier_ev": null, "r2scan_gap_at_one_k_point_ev": 0.07}, "mean_of_all_stacks": {"electron_barrier_ev": null, "hole_barrier_ev": null, "percent_with_a_gap": 20.0}, "partly_crystallised": false, "strongest_bragg_peak_of_the_cations": 0.228, "mean_atom_of_the_channel_faces": {"bonds_to_insulator_anions": 2.188, "bonds_to_insulator_cations": 0.0, "bonds_along_the_face": 0.0, "share_with_under_four_bonds": 0.0}, "largest_force_left_ev_angstrom": 0.441, "quench_ps": 14.1, "structure_from_learned_potential": {"lattice_angstrom": [[10.88, 0.0, 0.0], [0.0, 10.88, 0.0], [0.0, 0.0, 33.061]], "sites_fractional": [["Si", 0.9797, 0.9782, 0.4123], ["Si", 0.2766, 0.2716, 0.4094], ["Si", 0.9752, 0.4353, 0.4346], ["Si", 0.2951, 0.7528, 0.4325], ["Si", 0.4522, 0.9773, 0.4118], ["Si", 0.7484, 0.2743, 0.407], ["Si", 0.4906, 0.4723, 0.4083], ["Si", 0.7735, 0.7692, 0.4116], ["Si", 0.1143, 0.3834, 0.3765], ["Si", 0.374, 0.1277, 0.3674], ["Si", 0.1112, 0.8882, 0.3648], ["Si", 0.3717, 0.6283, 0.3764], ["Si", 0.6207, 0.3756, 0.3623], ["Si", 0.8697, 0.1243, 0.3725], ["Si", 0.6165, 0.8742, 0.3738], ["Si", 0.8728, 0.6276, 0.3687], ["Si", 0.9997, 0.2508, 0.3319], ["Si", 0.2496, 0.0024, 0.3276], ["Si", 0.9998, 0.7458, 0.3285], ["Si", 0.2448, 0.5038, 0.333], ["Si", 0.4981, 0.2457, 0.3259], ["Si", 0.7442, 0.9986, 0.3309], ["Si", 0.4976, 0.7466, 0.3314], ["Si", 0.7522, 0.5042, 0.3274], ["Si", 0.125, 0.125, 0.2879], ["Si", 0.375, 0.375, 0.2879], ["Si", 0.125, 0.625, 0.2879], ["Si", 0.375, 0.875, 0.2879], ["Si", 0.625, 0.125, 0.2879], ["Si", 0.875, 0.375, 0.2879], ["Si", 0.625, 0.625, 0.2879], ["Si", 0.875, 0.875, 0.2879], ["Si", 0.0, 0.0, 0.2468], ["Si", 0.25, 0.25, 0.2468], ["Si", 0.0, 0.5, 0.2468], ["Si", 0.25, 0.75, 0.2468], ["Si", 0.5, 0.0, 0.2468], ["Si", 0.75, 0.25, 0.2468], ["Si", 0.5, 0.5, 0.2468], ["Si", 0.75, 0.75, 0.2468], ["Si", 0.125, 0.375, 0.2057], ["Si", 0.375, 0.125, 0.2057], ["Si", 0.125, 0.875, 0.2057], ["Si", 0.375, 0.625, 0.2057], ["Si", 0.625, 0.375, 0.2057], ["Si", 0.875, 0.125, 0.2057], ["Si", 0.625, 0.875, 0.2057], ["Si", 0.875, 0.625, 0.2057], ["Si", 0.0, 0.25, 0.1645], ["Si", 0.25, 0.0, 0.1645], ["Si", 0.0, 0.75, 0.1645], ["Si", 0.25, 0.5, 0.1645], ["Si", 0.5, 0.25, 0.1645], ["Si", 0.75, 0.0, 0.1645], ["Si", 0.5, 0.75, 0.1645], ["Si", 0.75, 0.5, 0.1645], ["Si", 0.125, 0.125, 0.1234], ["Si", 0.375, 0.375, 0.1234], ["Si", 0.125, 0.625, 0.1234], ["Si", 0.375, 0.875, 0.1234], ["Si", 0.625, 0.125, 0.1234], ["Si", 0.875, 0.375, 0.1234], ["Si", 0.625, 0.625, 0.1234], ["Si", 0.875, 0.875, 0.1234], ["Si", 0.9998, 0.0041, 0.082], ["Si", 0.256, 0.241, 0.0821], ["Si", 0.0074, 0.4967, 0.0814], ["Si", 0.247, 0.7514, 0.0821], ["Si", 0.5083, 0.9979, 0.0811], ["Si", 0.7453, 0.2532, 0.083], ["Si", 0.5014, 0.5012, 0.0816], ["Si", 0.7554, 0.7464, 0.08], ["Si", 0.1271, 0.3593, 0.0414], ["Si", 0.3918, 0.1275, 0.0396], ["Si", 0.141, 0.894, 0.0406], ["Si", 0.3625, 0.6149, 0.0418], ["Si", 0.6353, 0.3858, 0.0393], ["Si", 0.8585, 0.1191, 0.0444], ["Si", 0.6316, 0.8737, 0.0377], ["Si", 0.8934, 0.6275, 0.0385], ["Si", 0.9704, 0.2526, 0.0044], ["Si", 0.2949, 0.9872, 0.995], ["Si", 0.0041, 0.7856, 0.0014], ["Si", 0.2719, 0.4569, 0.9984], ["Si", 0.4999, 0.2718, 0.9985], ["Si", 0.7643, 0.9325, 0.9804], ["Si", 0.4735, 0.756, 0.0043], ["Si", 0.7916, 0.4803, 0.9972], ["O", 0.4489, 0.4169, 0.5129], ["Sn", 0.4926, 0.5407, 0.5527], ["Al", 0.0995, 0.8746, 0.7579], ["O", 0.4779, 0.1697, 0.886], ["Al", 0.8666, 0.0177, 0.7388], ["O", 0.4352, 0.556, 0.6096], ["O", 0.5877, 0.3879, 0.5844], ["O", 0.7599, 0.7633, 0.6975], ["Sn", 0.3735, 0.2796, 0.7221], ["O", 0.1546, 0.5162, 0.5225], ["O", 0.1753, 0.2343, 0.7099], ["O", 0.0936, 0.4835, 0.7009], ["O", 0.0238, 0.5706, 0.9013], ["O", 0.3069, 0.1778, 0.7732], ["Sn", 0.3649, 0.1645, 0.6344], ["O", 0.9335, 0.8595, 0.7545], ["O", 0.1643, 0.7239, 0.74], ["O", 0.2924, 0.1973, 0.5806], ["Sn", 0.8501, 0.442, 0.786], ["O", 0.0274, 0.3386, 0.4675], ["O", 0.763, 0.1692, 0.6033], ["O", 0.793, 0.2228, 0.893], ["Sn", 0.0863, 0.3502, 0.5236], ["O", 0.9653, 0.4393, 0.8351], ["O", 0.3395, 0.4635, 0.7392], ["O", 0.5446, 0.3273, 0.7416], ["O", 0.7517, 0.5453, 0.9548], ["O", 0.3767, 0.6927, 0.5512], ["Al", 0.6378, 0.8731, 0.9012], ["O", 0.9068, 0.7995, 0.6228], ["Al", 0.0395, 0.3369, 0.6983], ["O", 0.1022, 0.1747, 0.8302], ["O", 0.5016, 0.5604, 0.7967], ["O", 0.0709, 0.7565, 0.9585], ["O", 0.0156, 0.0274, 0.5836], ["O", 0.7146, 0.7676, 0.7993], ["O", 0.5703, 0.2132, 0.9606], ["Sn", 0.77, 0.6006, 0.4956], ["Sn", 0.1994, 0.0459, 0.5672], ["Sn", 0.3899, 0.7531, 0.6115], ["O", 0.7508, 0.4275, 0.5078], ["O", 0.9648, 0.3173, 0.7472], ["Sn", 0.5779, 0.8324, 0.697], ["O", 0.9228, 0.9811, 0.685], ["Sn", 0.152, 0.5415, 0.7543], ["O", 0.8796, 0.8711, 0.423], ["O", 0.9607, 0.5902, 0.7698], ["Sn", 0.6462, 0.1349, 0.6635], ["O", 0.902, 0.8922, 0.9919], ["O", 0.9068, 0.6727, 0.5289], ["O", 0.0241, 0.1708, 0.9673], ["O", 0.8416, 0.3863, 0.4201], ["O", 0.7629, 0.5507, 0.8379], ["Al", 0.6271, 0.2293, 0.5775], ["O", 0.7863, 0.0529, 0.785], ["Sn", 0.532, 0.4312, 0.6423], ["Sn", 0.9406, 0.1908, 0.6019], ["O", 0.637, 0.6537, 0.5363], ["O", 0.8861, 0.3669, 0.9855], ["O", 0.9501, 0.5656, 0.4598], ["O", 0.4931, 0.8331, 0.8267], ["O", 0.0288, 0.0676, 0.7472], ["O", 0.4508, 0.7208, 0.7292], ["Sn", 0.8245, 0.7093, 0.7528], ["Sn", 0.6055, 0.6539, 0.8349], ["O", 0.6659, 0.2294, 0.4455], ["O", 0.6876, 0.9756, 0.8644], ["Sn", 0.5271, 0.5291, 0.7386], ["Al", 0.9102, 0.5753, 0.8609], ["O", 0.3773, 0.8622, 0.9893], ["O", 0.5688, 0.7793, 0.6054], ["O", 0.7744, 0.0475, 0.9482], ["O", 0.5223, 0.9656, 0.9217], ["Sn", 0.3741, 0.8541, 0.5196], ["O", 0.4908, 0.0185, 0.4563], ["O", 0.5466, 0.9053, 0.5276], ["O", 0.0456, 0.0252, 0.4523], ["O", 0.7222, 0.8234, 0.9468], ["O", 0.2015, 0.4898, 0.9572], ["O", 0.3219, 0.8926, 0.4139], ["O", 0.9233, 0.7391, 0.8602], ["O", 0.6382, 0.7134, 0.8908], ["Sn", 0.9377, 0.8343, 0.5663], ["Sn", 0.5992, 0.3457, 0.4879], ["O", 0.048, 0.3074, 0.8986], ["Sn", 0.2927, 0.7796, 0.6988], ["O", 0.6188, 0.9357, 0.7434], ["O", 0.2843, 0.0453, 0.9498], ["Sn", 0.316, 0.7744, 0.8341], ["O", 0.683, 0.9526, 0.6589], ["O", 0.9974, 0.2234, 0.6598], ["O", 0.2435, 0.1987, 0.4497], ["Sn", 0.0932, 0.0624, 0.685], ["O", 0.3849, 0.7449, 0.4712], ["O", 0.0956, 0.8124, 0.5364], ["O", 0.535, 0.1391, 0.6115], ["O", 0.1547, 0.7282, 0.4481], ["O", 0.3215, 0.9079, 0.5784], ["Al", 0.0924, 0.3408, 0.8461], ["O", 0.7737, 0.8877, 0.5516], ["O", 0.7575, 0.1379, 0.7143], ["O", 0.9869, 0.3398, 0.5733], ["O", 0.1167, 0.171, 0.5229], ["O", 0.2557, 0.9925, 0.508], ["Sn", 0.1179, 0.2151, 0.7708], ["O", 0.2364, 0.6216, 0.8067], ["Sn", 0.9484, 0.1533, 0.9136], ["O", 0.3017, 0.048, 0.8611], ["O", 0.4546, 0.1303, 0.6894], ["O", 0.4421, 0.3449, 0.8258], ["Al", 0.8276, 0.87, 0.6606], ["O", 0.525, 0.676, 0.967], ["Sn", 0.3452, 0.4901, 0.8316], ["O", 0.4253, 0.8689, 0.6653], ["O", 0.3879, 0.3671, 0.986], ["Al", 0.165, 0.0938, 0.4779], ["O", 0.7421, 0.3119, 0.802], ["Al", 0.1238, 0.4489, 0.9147], ["O", 0.3739, 0.3369, 0.6602], ["O", 0.4151, 0.6332, 0.8631], ["Sn", 0.6447, 0.1343, 0.9113], ["O", 0.2176, 0.4239, 0.8705], ["O", 0.1659, 0.9096, 0.8061], ["Al", 0.3865, 0.0479, 0.9096], ["Sn", 0.6707, 0.2, 0.7642], ["O", 0.0305, 0.0038, 0.8887], ["O", 0.5634, 0.5621, 0.6818], ["Sn", 0.0503, 0.7659, 0.9005], ["O", 0.5481, 0.1058, 0.7993], ["Al", 0.6615, 0.6675, 0.9422], ["O", 0.725, 0.5484, 0.7516], ["O", 0.6141, 0.1957, 0.5256], ["O", 0.3849, 0.3705, 0.4212], ["Sn", 0.0726, 0.6632, 0.499], ["Al", 0.143, 0.0125, 0.8495], ["O", 0.7195, 0.718, 0.4538], ["O", 0.2101, 0.8308, 0.8801], ["Sn", 0.4032, 0.1733, 0.8281], ["O", 0.5801, 0.49, 0.4471], ["O", 0.21, 0.0588, 0.6392], ["O", 0.2475, 0.7099, 0.6464], ["O", 0.191, 0.9324, 0.7152], ["Sn", 0.6444, 0.9419, 0.8043], ["Sn", 0.6592, 0.0246, 0.489], ["O", 0.6564, 0.315, 0.6634], ["O", 0.1637, 0.3861, 0.794], ["Al", 0.6366, 0.8082, 0.5593]]}, "structure_after_r2scan": {"lattice_angstrom": [[10.88, 0.0, 0.0], [0.0, 10.88, 0.0], [0.0, 0.0, 33.061]], "sites_fractional": [["Si", 0.9819, 0.9767, 0.4137], ["Si", 0.2784, 0.2712, 0.4105], ["Si", 0.9746, 0.4273, 0.4333], ["Si", 0.2992, 0.7504, 0.4321], ["Si", 0.4555, 0.9785, 0.4129], ["Si", 0.7476, 0.2709, 0.4068], ["Si", 0.4921, 0.4708, 0.4092], ["Si", 0.7735, 0.7718, 0.4128], ["Si", 0.1161, 0.3817, 0.3764], ["Si", 0.3747, 0.1274, 0.368], ["Si", 0.1123, 0.8889, 0.3655], ["Si", 0.3753, 0.6274, 0.3764], ["Si", 0.6193, 0.3737, 0.3626], ["Si", 0.8718, 0.122, 0.3727], ["Si", 0.6186, 0.8756, 0.3738], ["Si", 0.8666, 0.6325, 0.3678], ["Si", 0.0002, 0.2502, 0.332], ["Si", 0.2506, 0.0025, 0.328], ["Si", 0.0007, 0.747, 0.3285], ["Si", 0.2462, 0.5036, 0.3332], ["Si", 0.497, 0.2449, 0.3258], ["Si", 0.7458, 0.9985, 0.3308], ["Si", 0.4991, 0.7474, 0.3315], ["Si", 0.7508, 0.5019, 0.3275], ["Si", 0.125, 0.125, 0.2879], ["Si", 0.375, 0.375, 0.2879], ["Si", 0.125, 0.625, 0.2879], ["Si", 0.375, 0.875, 0.2879], ["Si", 0.625, 0.125, 0.2879], ["Si", 0.875, 0.375, 0.2879], ["Si", 0.625, 0.625, 0.2879], ["Si", 0.875, 0.875, 0.2879], ["Si", 0.0, 0.0, 0.2468], ["Si", 0.25, 0.25, 0.2468], ["Si", 0.0, 0.5, 0.2468], ["Si", 0.25, 0.75, 0.2468], ["Si", 0.5, 0.0, 0.2468], ["Si", 0.75, 0.25, 0.2468], ["Si", 0.5, 0.5, 0.2468], ["Si", 0.75, 0.75, 0.2468], ["Si", 0.125, 0.375, 0.2057], ["Si", 0.375, 0.125, 0.2057], ["Si", 0.125, 0.875, 0.2057], ["Si", 0.375, 0.625, 0.2057], ["Si", 0.625, 0.375, 0.2057], ["Si", 0.875, 0.125, 0.2057], ["Si", 0.625, 0.875, 0.2057], ["Si", 0.875, 0.625, 0.2057], ["Si", 0.0, 0.25, 0.1645], ["Si", 0.25, 0.0, 0.1645], ["Si", 0.0, 0.75, 0.1645], ["Si", 0.25, 0.5, 0.1645], ["Si", 0.5, 0.25, 0.1645], ["Si", 0.75, 0.0, 0.1645], ["Si", 0.5, 0.75, 0.1645], ["Si", 0.75, 0.5, 0.1645], ["Si", 0.125, 0.125, 0.1234], ["Si", 0.375, 0.375, 0.1234], ["Si", 0.125, 0.625, 0.1234], ["Si", 0.375, 0.875, 0.1234], ["Si", 0.625, 0.125, 0.1234], ["Si", 0.875, 0.375, 0.1234], ["Si", 0.625, 0.625, 0.1234], ["Si", 0.875, 0.875, 0.1234], ["Si", 0.0068, 0.9951, 0.0829], ["Si", 0.2548, 0.2415, 0.0821], ["Si", 0.006, 0.4981, 0.0815], ["Si", 0.2473, 0.7499, 0.0822], ["Si", 0.5054, 0.999, 0.0815], ["Si", 0.7396, 0.2552, 0.0829], ["Si", 0.5019, 0.4992, 0.0816], ["Si", 0.7536, 0.7456, 0.0807], ["Si", 0.1271, 0.3621, 0.0419], ["Si", 0.3877, 0.1264, 0.0396], ["Si", 0.1416, 0.8892, 0.0393], ["Si", 0.3611, 0.6123, 0.0426], ["Si", 0.6314, 0.3834, 0.0378], ["Si", 0.885, 0.1379, 0.0512], ["Si", 0.6234, 0.8681, 0.04], ["Si", 0.8904, 0.6279, 0.0388], ["Si", 0.977, 0.2569, 0.0028], ["Si", 0.2947, 0.984, 0.9955], ["Si", 0.9909, 0.7921, 0.0022], ["Si", 0.2691, 0.4612, 0.9989], ["Si", 0.4922, 0.2697, 0.9982], ["Si", 0.7469, 0.9224, 0.9832], ["Si", 0.4713, 0.7521, 0.0056], ["Si", 0.7905, 0.4792, 0.9987], ["O", 0.4535, 0.4163, 0.5148], ["Sn", 0.4903, 0.5405, 0.555], ["Al", 0.0889, 0.8763, 0.7568], ["O", 0.4894, 0.1551, 0.8852], ["Al", 0.8453, 0.0051, 0.7365], ["O", 0.4238, 0.5591, 0.6115], ["O", 0.578, 0.3932, 0.5886], ["O", 0.748, 0.7544, 0.6933], ["Sn", 0.3611, 0.2673, 0.7255], ["O", 0.1594, 0.504, 0.5157], ["O", 0.171, 0.2269, 0.7166], ["O", 0.0991, 0.4787, 0.7043], ["O", 0.0258, 0.5883, 0.8999], ["O", 0.3092, 0.1644, 0.7773], ["Sn", 0.3591, 0.1547, 0.6376], ["O", 0.9268, 0.8539, 0.7518], ["O", 0.1667, 0.7297, 0.743], ["O", 0.2995, 0.1846, 0.582], ["Sn", 0.8541, 0.4387, 0.7876], ["O", 0.0164, 0.3261, 0.4662], ["O", 0.7522, 0.1941, 0.6097], ["O", 0.7929, 0.2213, 0.8993], ["Sn", 0.0709, 0.3489, 0.5227], ["O", 0.9701, 0.448, 0.8359], ["O", 0.3458, 0.4472, 0.7443], ["O", 0.5378, 0.3022, 0.7476], ["O", 0.7512, 0.5408, 0.9565], ["O", 0.3783, 0.6914, 0.5526], ["Al", 0.6202, 0.8595, 0.8941], ["O", 0.8928, 0.7857, 0.619], ["Al", 0.037, 0.3338, 0.7058], ["O", 0.0903, 0.1808, 0.8375], ["O", 0.508, 0.5607, 0.795], ["O", 0.0447, 0.7772, 0.9569], ["O", 0.0196, 0.9955, 0.5773], ["O", 0.7197, 0.7556, 0.796], ["O", 0.5509, 0.2081, 0.9589], ["Sn", 0.7695, 0.5982, 0.4954], ["Sn", 0.1955, 0.0423, 0.5686], ["Sn", 0.3912, 0.7567, 0.6136], ["O", 0.7553, 0.4248, 0.5068], ["O", 0.9527, 0.3192, 0.7518], ["Sn", 0.5774, 0.8529, 0.6997], ["O", 0.9094, 0.972, 0.6817], ["Sn", 0.1513, 0.5391, 0.7568], ["O", 0.8817, 0.8699, 0.425], ["O", 0.9583, 0.591, 0.769], ["Sn", 0.6506, 0.1484, 0.6637], ["O", 0.884, 0.8989, 0.0017], ["O", 0.9115, 0.6658, 0.526], ["O", 0.0221, 0.1689, 0.9666], ["O", 0.84, 0.3859, 0.417], ["O", 0.765, 0.545, 0.8378], ["Al", 0.618, 0.2362, 0.5796], ["O", 0.8029, 0.0591, 0.789], ["Sn", 0.5094, 0.4354, 0.6459], ["Sn", 0.938, 0.2027, 0.6034], ["O", 0.6365, 0.6468, 0.5365], ["O", 0.8864, 0.367, 0.9871], ["O", 0.9531, 0.5604, 0.4563], ["O", 0.5508, 0.8363, 0.8417], ["O", 0.9991, 0.0802, 0.7408], ["O", 0.4456, 0.7799, 0.7356], ["Sn", 0.8206, 0.7018, 0.748], ["Sn", 0.6117, 0.6495, 0.8357], ["O", 0.667, 0.229, 0.446], ["O", 0.7119, 0.9792, 0.8725], ["Sn", 0.5433, 0.4892, 0.742], ["Al", 0.9088, 0.5821, 0.8608], ["O", 0.3757, 0.8584, 0.9902], ["O", 0.5716, 0.7713, 0.6053], ["O", 0.7518, 0.0539, 0.9614], ["O", 0.5174, 0.9523, 0.9214], ["Sn", 0.3696, 0.8511, 0.521], ["O", 0.4935, 0.0189, 0.4574], ["O", 0.5444, 0.8999, 0.5286], ["O", 0.0472, 0.0249, 0.4536], ["O", 0.7217, 0.8197, 0.948], ["O", 0.1974, 0.4998, 0.9584], ["O", 0.3288, 0.8906, 0.4142], ["O", 0.9024, 0.7459, 0.8603], ["O", 0.6452, 0.6957, 0.8933], ["Sn", 0.9451, 0.8266, 0.564], ["Sn", 0.6012, 0.345, 0.4885], ["O", 0.0475, 0.325, 0.9003], ["Sn", 0.2931, 0.7993, 0.7012], ["O", 0.6769, 0.932, 0.7439], ["O", 0.2837, 0.0416, 0.9503], ["Sn", 0.3268, 0.7763, 0.8266], ["O", 0.6776, 0.9603, 0.6591], ["O", 0.9896, 0.2347, 0.6652], ["O", 0.2448, 0.1979, 0.4504], ["Sn", 0.0715, 0.0672, 0.6838], ["O", 0.3821, 0.7428, 0.4724], ["O", 0.1072, 0.7912, 0.534], ["O", 0.5306, 0.1467, 0.6149], ["O", 0.1565, 0.7235, 0.4445], ["O", 0.3208, 0.9053, 0.5799], ["Al", 0.0969, 0.3479, 0.8457], ["O", 0.777, 0.8753, 0.5482], ["O", 0.7519, 0.1429, 0.7156], ["O", 0.9655, 0.3547, 0.5701], ["O", 0.1195, 0.1742, 0.5241], ["O", 0.2553, 0.9921, 0.5093], ["Sn", 0.114, 0.1796, 0.7768], ["O", 0.2333, 0.6057, 0.8066], ["Sn", 0.9592, 0.1665, 0.9106], ["O", 0.2982, 0.0513, 0.863], ["O", 0.4453, 0.1235, 0.6927], ["O", 0.4454, 0.3375, 0.8301], ["Al", 0.8167, 0.8625, 0.6564], ["O", 0.526, 0.6712, 0.9693], ["Sn", 0.3508, 0.4857, 0.8306], ["O", 0.4278, 0.8788, 0.6634], ["O", 0.3819, 0.3685, 0.9868], ["Al", 0.1658, 0.095, 0.4795], ["O", 0.732, 0.3191, 0.8046], ["Al", 0.1254, 0.4666, 0.9137], ["O", 0.3605, 0.3286, 0.6628], ["O", 0.4217, 0.6324, 0.86], ["Sn", 0.6497, 0.1193, 0.9151], ["O", 0.2209, 0.4315, 0.8709], ["O", 0.1273, 0.9745, 0.7984], ["Al", 0.388, 0.0442, 0.9101], ["Sn", 0.6783, 0.1932, 0.7686], ["O", 0.0249, 0.0039, 0.8911], ["O", 0.5276, 0.5636, 0.6886], ["Sn", 0.0309, 0.7881, 0.8985], ["O", 0.5563, 0.0857, 0.8002], ["Al", 0.6633, 0.6654, 0.9443], ["O", 0.7305, 0.5324, 0.7487], ["O", 0.6144, 0.1982, 0.5277], ["O", 0.3856, 0.3709, 0.4224], ["Sn", 0.0772, 0.6538, 0.4953], ["Al", 0.1408, 0.0048, 0.8514], ["O", 0.7184, 0.7172, 0.4543], ["O", 0.1787, 0.839, 0.8677], ["Sn", 0.4127, 0.1629, 0.829], ["O", 0.5809, 0.49, 0.4479], ["O", 0.1972, 0.0587, 0.6402], ["O", 0.252, 0.7159, 0.6505], ["O", 0.1751, 0.9395, 0.7145], ["Sn", 0.6782, 0.9373, 0.8101], ["Sn", 0.6591, 0.021, 0.4921], ["O", 0.6326, 0.3285, 0.6721], ["O", 0.1591, 0.368, 0.7937], ["Al", 0.639, 0.8017, 0.5591]]}, "definitions": "The barrier for holes is the channel's valence edge less the insulator's, and that for electrons is the insulator's conduction edge less the channel's. By our own rule, the glass's valence edge passes over one filled level for every 20 anions, which in oxides usually puts it 0.2 to 0.7 eV under the highest, and with nitrogen can put it further. Its conduction edge passes over up to as many empty levels that are spread over fewer than ten atoms.", "notes_on_the_results": {"why_null": "Most of this design's stacks have no gap, so charge can cross their interfaces and pin the line-up. The mean barriers are left null, as are those of each stack with no gap."}, "run_times": ["r²SCAN and HSE06 on the channel's crystal in our DFT code (8 atoms): 26 s on 16 vCPUs (Intel Xeon).", "melt, quench and vibrations of the glass with PET-MAD, 6 runs (114 atoms): 1,437 to 2,734 s each on 4 vCPUs (AMD EPYC, Intel Xeon).", "r²SCAN relaxation of the glass in our DFT code, 6 runs (114 atoms): 235 to 470 s each on 16 vCPUs (AMD EPYC, Intel Xeon).", "levels of the glass in our DFT code, once with HSE06 and twice with dielectric-dependent PBE0, 6 runs (114 atoms): 297 to 503 s each on 16 vCPUs (AMD EPYC, Intel Xeon).", "melt and quench of the insulator on the channel with PET-MAD, 10 runs (235 atoms): 622 to 3,189 s each on 16 vCPUs (AMD EPYC, Intel Xeon).", "r²SCAN relaxation of the stack in our DFT code, 10 runs (235 atoms): 167 to 335 s each on 16 vCPUs (AMD EPYC, Intel Xeon)."]}